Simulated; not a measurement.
{"formula": "Ga7AlAs8", "space_group": "F-43m", "property": "a dopant's or impurity's charge states, levels and formation energy", "of": {"defect": "Au on Ga's site", "site": ["Ga", "4a", 0, 0, 0]}, "series": ["Guests on Ga's site in Ga7AlAs8 (F-43m)", "Au on Ga's site in different crystals"], "results": {"r²SCAN": {"method": {"name": "r²SCAN supercell at one k-point, searched from several starting structures in PBEsol, corrected for its size, and set against HSE06's band edges, with the energies of the states that are stable or nearly so from a larger supercell of 128 atoms at four k-points", "program": "VASP 6.6.1 for the supercells and the alignment of the band edges, and our DFT code for the host's permittivities, gap in HSE06 and competing phases, with our own scripts for the search, the relaxations and the size correction", "known_error": "As it's run here, against 33 measured levels of 4d and 5d metals on a site (21 in Si or Ge), this method was 0.18 eV off on average, or 14% of the gap (35% at worst), and mostly too high, where guessing mid-gap is 26% off. Any that it didn't find in the gap (5) count as at its edge. That passed our mark. The tests of the method as it's run here weren't blind: the calculation, and our rules for which values count, were refined after results on those cases had been seen, though nothing was fitted to them. Formation energies were checked only for 8 interstitial 3d metals in Si, and were 0.43 eV (16%) from measured ones on average, and mostly too low.", "formation_energies": "They are VASP's, all raised by 0.02 eV, which is our DFT code's difference from it on single points at a charge of −1, each with its own elements. That is because VASP's PAW files here are lighter."}, "values": {"host_band_gap_in_HSE06_eV": 1.48, "stable_charges": [0, -1, -2], "further_charges_may_be_stable": true, "transition_levels": [{"charges": "0/-1", "above_valence_band_eV": null, "below_conduction_band_eV": null}, {"charges": "-1/-2", "above_valence_band_eV": 0.95, "below_conduction_band_eV": 0.54}], "formation_energy_with_fermi_level_at_valence_band_top_eV": {"0": null, "-1": 2.04, "-2": 2.99}, "formation_energy_with_fermi_level_in_mid_gap_eV": 1.29, "growth_for_these_energies": {"favours_the_defect": "most", "chemical_potentials_from_elements_at_0_K_eV": {"Au": 0.0, "Ga": -0.83}, "in_equilibrium_with": ["elemental Au", "solid Au₂As₃ (structure by analogy)", "solid GaAs from the Materials Project"]}, "unpaired_electrons": {"0": 2, "-1": 1, "-2": 0}, "capture_of_a_carrier": {"check_of_the_relaxation_energy": {"method": "r²SCAN in VASP, on its own structures, corrected for each cell's size", "in_the_first_supercell_at_one_k_point_eV": 0.1, "in_128_atoms_with_four_k_points_eV": 0.07, "note": "With those four the defect's level is a partly filled band, which can hide a real Jahn–Teller distortion, so that cell's value may itself be too low."}, "charge_before": -2, "captures": "hole", "zero_phonon_line_eV": 0.95, "relaxation_energy_eV": 0.1, "mean_phonon_energy_meV": null, "huang_rhys_factor": null, "classical_barrier_to_nonradiative_capture_eV": null, "emission_peak_if_radiative_eV": 0.85, "emission_width_at_300_K_eV": 0.17}}, "bader_charges": {"method": "Bader's partition of r²SCAN's density in our DFT code, on VASP's structures and spins, in units of e. They are usually much smaller than formal charges.", "by_the_cell's_charge": {"0": {"guest": -0.24, "atom_that_it_replaces": 0.77, "nearest_neighbours": [{"element": "As", "count": 4, "mean_charge": -0.53, "in_the_perfect_crystal": -0.77}]}, "−1": {"atom_that_it_replaces": 0.77, "nearest_neighbours": [{"element": "As", "count": 4, "mean_charge": -0.57, "in_the_perfect_crystal": -0.77}]}, "−2": {"guest": -0.32, "atom_that_it_replaces": 0.77, "nearest_neighbours": [{"element": "As", "count": 4, "mean_charge": -0.61, "in_the_perfect_crystal": -0.77}]}}}, "second_code": {"method": "Our DFT code repeated the stable states in r²SCAN as single points on VASP's structures and spins, with its own PAW files and its own energies of the elements. It then searched each for a lower electronic state, with the spin free and the atoms held. The structures, the band edges, any change in a larger supercell and any hydrogen-like estimate are taken from the first calculation, so those aren't checked.", "levels_above_valence_band": {"(−1/−2)": {"VASP_eV": 0.95, "dft_eV": 0.95, "difference_as_percent_of_the_gap": 0.0}}, "formation_energy_from_the_elements_in_mid_gap": {"VASP_eV": 2.1, "dft_eV": 2.12, "difference_as_percent": 1.1}, "search_by_charge": {"0": "It found no state more than 0.05 eV lower.", "−1": "It found no state more than 0.05 eV lower.", "−2": "It found no state more than 0.05 eV lower."}}, "g0w0": {"method": "Our DFT code ran G₀W₀ from r²SCAN, without spin–orbit coupling, on the host's own cell, with a k-mesh of 2×2×2, and on the defect's closed shells, with the supercell's 64 sites and one k-point. A closed shell's quasiparticle gives the level with the atoms held, and our own code corrects that for the cell's size, taking its charge as a point. VASP's energy of the relaxation that follows is added where an electron leaves, and subtracted where one arrives. A level that takes several electrons at once is the mean of its steps. These levels weren't converged in the cell's size or checked against measurements, and a d or f level can depend strongly on the functional from which G₀W₀ starts.", "host's_gap_eV": 1.55, "levels": {"(−1/−2)": {"r²SCAN's_level_as_percent_of_HSE06's_gap": 64, "G₀W₀'s_level_above_its_valence_band_eV": 0.99, "as_percent_of_its_gap": 64, "steps": [{"from_charge": -2, "to_charge": -1, "G₀W₀'s_level_with_the_atoms_held_eV": 0.91, "r²SCAN's_relaxation_energy_eV": 0.1, "change_in_a_larger_supercell_eV": -0.02}]}}}}, "HSE06": {"method": {"name": "HSE06 supercell at one k-point, with the atoms relaxed from where r²SCAN left them after a search in PBEsol, and corrected for its size, with r²SCAN's changes of energy in a larger supercell of 128 atoms at four k-points", "program": "Our DFT code, after the semilocal runs in VASP 6.6.1, with our own scripts for the search, the relaxations and the size correction", "known_error": "As it's run here, against 33 measured levels of 4d and 5d metals on a site (21 in Si or Ge), this method was 0.12 eV off on average, or 10% of the gap (32% at worst), and mostly too high, where guessing mid-gap is 26% off. Any that it didn't find in the gap (6) count as at its edge. That passed our mark. The tests of the method as it's run here weren't blind: the calculation, and our rules for which values count, were refined after results on those cases had been seen, though nothing was fitted to them."}, "values": {"host_band_gap_eV": 1.48, "stable_charges": null, "transition_levels": [{"charges": "+1/0", "above_valence_band_eV": null, "below_conduction_band_eV": null}, {"charges": "0/-1", "above_valence_band_eV": 0.46, "below_conduction_band_eV": 1.03, "doubt": "One of its states may have a widely spread carrier, so it is less sure"}, {"charges": "-1/-2", "above_valence_band_eV": 0.89, "below_conduction_band_eV": 0.59}], "capture_of_a_carrier": {"check_of_the_relaxation_energy": {"method": "r²SCAN in VASP, on its own structures, corrected for each cell's size", "in_the_first_supercell_at_one_k_point_eV": 0.1, "in_128_atoms_with_four_k_points_eV": 0.07, "note": "With those four the defect's level is a partly filled band, which can hide a real Jahn–Teller distortion, so that cell's value may itself be too low."}, "charge_before": -2, "captures": "hole", "zero_phonon_line_eV": 0.89, "relaxation_energy_eV": 0.11, "mean_phonon_energy_meV": 23, "huang_rhys_factor": 4.8, "classical_barrier_to_nonradiative_capture_eV": 1.36, "emission_peak_if_radiative_eV": 0.78, "emission_width_at_300_K_eV": 0.19}}}, "DD-RSH-CAM": {"method": {"name": "DD-RSH-CAM supercell at one k-point, with the atoms relaxed from where r²SCAN left them after a search in PBEsol, and corrected for its size, with r²SCAN's changes of energy in a larger supercell of 128 atoms at four k-points", "program": "Our DFT code, after the semilocal runs in VASP 6.6.1, with our own scripts for the search, the relaxations and the size correction", "known_error": "As it's run here, against 31 measured levels of 4d and 5d metals on a site (21 in Si or Ge), this method was 0.17 eV off on average, or 13% of the gap (32% at worst), and mostly too high, where guessing mid-gap is 25% off. Any that it didn't find in the gap (6) count as at its edge. That passed our mark. It gave no value for 2 more. The tests of the method as it's run here weren't blind: the calculation, and our rules for which values count, were refined after results on those cases had been seen, though nothing was fitted to them."}, "values": {"host_band_gap_eV": 1.71, "stable_charges": null, "transition_levels": [{"charges": "+1/0", "above_valence_band_eV": null, "below_conduction_band_eV": null}, {"charges": "0/-1", "above_valence_band_eV": 0.51, "below_conduction_band_eV": 1.2, "doubt": "One of its states may have a widely spread carrier, so it is less sure"}, {"charges": "-1/-2", "above_valence_band_eV": 0.93, "below_conduction_band_eV": 0.78}], "capture_of_a_carrier": {"check_of_the_relaxation_energy": {"method": "r²SCAN in VASP, on its own structures, corrected for each cell's size", "in_the_first_supercell_at_one_k_point_eV": 0.1, "in_128_atoms_with_four_k_points_eV": 0.07, "note": "With those four the defect's level is a partly filled band, which can hide a real Jahn–Teller distortion, so that cell's value may itself be too low."}, "charge_before": -2, "captures": "hole", "zero_phonon_line_eV": 0.93, "relaxation_energy_eV": 0.12, "mean_phonon_energy_meV": 24, "huang_rhys_factor": 5.1, "classical_barrier_to_nonradiative_capture_eV": 1.32, "emission_peak_if_radiative_eV": 0.81, "emission_width_at_300_K_eV": 0.19}}}}, "formation_energy_from_the_elements_in_mid_gap": {"about": "The guest comes from its element at 0 K, and any atom that it replaces returns to its own, so no compound limits their chemical potentials. The Fermi level is in the middle of HSE06's gap, and each method has its own lowest charge there. The elements have r²SCAN's structures and magnetic orders in each method, but for weak moments and moves worth under 0.05 eV, and any change that r²SCAN found in a larger supercell is added in each. Unless it's noted otherwise, the r²SCAN and rev-vdW-DF2 values are VASP's, shifted by our DFT code's difference from it on single points in r²SCAN. The HSE06 value comes from the same code and supercells as its levels, with no dispersion forces. The rev-vdW-DF2 value comes from single points in VASP on r²SCAN's structures and spins, at each charge within 0.5 eV of the lowest in r²SCAN. HSE06's and rev-vdW-DF2's formation energies haven't been checked against measurements.", "r²SCAN": {"program": "VASP, shifted towards our DFT code", "charge": -1, "energy_eV": 2.12}, "HSE06": {"no_value": "It isn't settled in this method."}, "rev-vdW-DF2": {"program": "VASP, shifted towards our DFT code", "charge": -1, "energy_eV": 1.94}, "agreement": {"on_the_sign": "they agree", "spread_eV": 0.18, "spread_as_percent_of_the_mean_size": 9}}, "explaining_quantities": {"about": "These are for the first supercell, and the charges that came out stable, except those whose energy is only an estimate. Each functional relaxes from the last one's structure, and stops once it's predicted to gain under 8 meV more (16 in r²SCAN, after its first step), so distances may be a few hundredths of an Å off its own minimum, or still the last one's. One k-point can split bonds that should be equal, by as much as 6% for a soft centre in a narrow gap, and so a splitting of that size doesn't show a real distortion. A guest's move off its site may be false too. Orbitals are Kohn–Sham ones at the supercell's one k-point, which misses the band edges, and count from that functional's own valence-band top with no correction for the cell's charge, so they aren't transition levels. The nearest atoms needn't all be bonded.", "host_band_edges_on_r²SCAN's_structure_with_the_mean_potentials_aligned": {"r²SCAN": {"valence_band_top_eV": 0.0, "conduction_band_bottom_eV": 1.06}, "HSE06": {"valence_band_top_eV": -0.17, "conduction_band_bottom_eV": 1.31}}, "host_static_permittivity_in_r²SCAN_principal_values": [13.1, 13.1, 13.1], "r²SCAN": {"moments_and_shares": "within VASP's atomic spheres", "nearest_atoms_of_the_replaced_atom_Å": {"As": [2.45, 2.46, 2.46, 2.46]}, "by_charge": {"0": {"is_settled": false, "nearest_atoms_Å": {"As": [2.48, 2.52, 2.52, 2.52]}, "guest_off_its_site_Å": 0.06, "largest_move_of_a_host_atom_Å": 0.08, "the_cell's_moment_μB": 2, "moment_on_the_guest_μB": 0.26, "highest_filled_orbital": {"eV": 0.09, "percent_on_the_guest": 15}, "lowest_empty_orbital": {"eV": 0.42, "percent_on_the_guest": 22}}, "-1": {"nearest_atoms_Å": {"As": [2.49, 2.49, 2.5, 2.54]}, "guest_off_its_site_Å": 0.06, "largest_move_of_a_host_atom_Å": 0.08, "the_cell's_moment_μB": 1, "moment_on_the_guest_μB": 0.15, "highest_filled_orbital": {"eV": 0.34, "percent_on_the_guest": 23}, "lowest_empty_orbital": {"eV": 0.54, "percent_on_the_guest": 25}}, "-2": {"nearest_atoms_Å": {"As": [2.47, 2.5, 2.51, 2.51]}, "guest_off_its_site_Å": 0.04, "largest_move_of_a_host_atom_Å": 0.06, "the_cell's_moment_μB": 0, "highest_filled_orbital": {"eV": 0.5, "percent_on_the_guest": 26}, "lowest_empty_orbital": {"eV": 1.65, "percent_on_the_guest": 1}}}}, "HSE06": {"moments_and_shares": "Hirshfeld's and Voronoi's, in our DFT code", "nearest_atoms_of_the_replaced_atom_Å": {"As": [2.45, 2.46, 2.46, 2.46]}, "by_charge": {"+1": {"is_settled": false, "nearest_atoms_Å": {"As": [2.47, 2.52, 2.52, 2.52]}, "guest_off_its_site_Å": 0.06, "largest_move_of_a_host_atom_Å": 0.08, "the_cell's_moment_μB": 1, "moment_on_the_guest_μB": 0.18, "highest_filled_orbital": {"eV": -0.01, "percent_on_the_guest": 9}, "lowest_empty_orbital": {"eV": 0.37, "percent_on_the_guest": 12}}, "0": {"is_settled": false, "no_atom_moved_in_this_functional": true, "nearest_atoms_Å": {"As": [2.48, 2.52, 2.52, 2.52]}, "guest_off_its_site_Å": 0.06, "largest_move_of_a_host_atom_Å": 0.08, "the_cell's_moment_μB": 2, "moment_on_the_guest_μB": 0.35, "highest_filled_orbital": {"eV": 0.03, "percent_on_the_guest": 9}, "lowest_empty_orbital": {"eV": 0.68, "percent_on_the_guest": 17}}, "-1": {"is_settled": false, "nearest_atoms_Å": {"As": [2.48, 2.49, 2.49, 2.53]}, "guest_off_its_site_Å": 0.06, "largest_move_of_a_host_atom_Å": 0.08, "the_cell's_moment_μB": 1, "moment_on_the_guest_μB": 0.2, "highest_filled_orbital": {"eV": 0.27, "percent_on_the_guest": 15}, "lowest_empty_orbital": {"eV": 0.81, "percent_on_the_guest": 19}}, "-2": {"is_settled": false, "no_atom_moved_in_this_functional": true, "nearest_atoms_Å": {"As": [2.47, 2.5, 2.51, 2.51]}, "guest_off_its_site_Å": 0.04, "largest_move_of_a_host_atom_Å": 0.06, "the_cell's_moment_μB": 0, "highest_filled_orbital": {"eV": 0.44, "percent_on_the_guest": 17}, "lowest_empty_orbital": {"eV": 2.07, "percent_on_the_guest": 0}}}}, "DD-RSH-CAM": {"moments_and_shares": "Hirshfeld's and Voronoi's, in our DFT code", "nearest_atoms_of_the_replaced_atom_Å": {"As": [2.46, 2.46, 2.46, 2.46]}, "by_charge": {"+1": {"is_settled": false, "nearest_atoms_Å": {"As": [2.47, 2.52, 2.52, 2.52]}, "guest_off_its_site_Å": 0.05, "largest_move_of_a_host_atom_Å": 0.09, "the_cell's_moment_μB": 1, "moment_on_the_guest_μB": 0.16, "highest_filled_orbital": {"eV": 0.0, "percent_on_the_guest": 8}, "lowest_empty_orbital": {"eV": 0.47, "percent_on_the_guest": 11}}, "0": {"is_settled": false, "nearest_atoms_Å": {"As": [2.47, 2.52, 2.52, 2.52]}, "guest_off_its_site_Å": 0.06, "largest_move_of_a_host_atom_Å": 0.08, "the_cell's_moment_μB": 2, "moment_on_the_guest_μB": 0.32, "highest_filled_orbital": {"eV": 0.03, "percent_on_the_guest": 8}, "lowest_empty_orbital": {"eV": 0.76, "percent_on_the_guest": 16}}, "-1": {"is_settled": false, "nearest_atoms_Å": {"As": [2.48, 2.49, 2.49, 2.53]}, "guest_off_its_site_Å": 0.06, "largest_move_of_a_host_atom_Å": 0.09, "the_cell's_moment_μB": 1, "moment_on_the_guest_μB": 0.18, "highest_filled_orbital": {"eV": 0.29, "percent_on_the_guest": 14}, "lowest_empty_orbital": {"eV": 0.88, "percent_on_the_guest": 17}}, "-2": {"is_settled": false, "nearest_atoms_Å": {"As": [2.46, 2.49, 2.5, 2.5]}, "guest_off_its_site_Å": 0.05, "largest_move_of_a_host_atom_Å": 0.06, "the_cell's_moment_μB": 0, "highest_filled_orbital": {"eV": 0.42, "percent_on_the_guest": 16}, "lowest_empty_orbital": {"eV": 2.18, "percent_on_the_guest": 0}}}}}, "structure": {"host": {"relaxed_in": "r²SCAN", "relaxed_by": "our DFT code", "cell": {"a": 11.34}, "sites": [["Ga", "4a", 0, 0, 0], ["Ga", "24g", 0.0002, 0.25, 0.25], ["Al", "4b", 0.5, 0.5, 0.5], ["As", "16e", 0.3751, 0.3751, 0.3751], ["As", "16e", 0.875, 0.875, 0.875]], "starting_structure": "an ordered model of a disordered alloy, made by putting other elements into a structure from the Materials Project or the Crystallography Open Database and relaxing it with the learned potential PET-OMat"}, "defect_in_r²SCAN": {"supercell_vectors_Å": [[0.0, 11.34, 0.0], [-11.34, 0.0, 0.0], [0.0, 0.0, 11.34]], "the_16_nearest_atoms_from_the_guest_by_charge_Å": {"0, not settled": [["As", 1.43, 1.43, -1.43], ["As", -1.49, 1.38, 1.5], ["As", -1.49, -1.49, -1.38], ["As", 1.38, -1.49, 1.5], ["Ga", 2.81, 0.0, -2.81], ["Ga", 0.0, 2.81, -2.81], ["Ga", 2.82, 2.81, 0.0], ["Ga", -2.86, 2.8, 0.02], ["Ga", 2.8, -2.86, 0.02], ["Ga", -0.02, -2.87, -2.8], ["Ga", -0.02, 2.8, 2.87], ["Ga", -2.87, -0.02, -2.8], ["Ga", 2.8, -0.02, 2.87], ["Ga", -2.88, -0.04, 2.88], ["Ga", -2.88, -2.88, 0.03], ["Ga", -0.04, -2.88, 2.88]], "-1": [["As", 1.41, 1.41, -1.49], ["As", -1.53, 1.41, 1.38], ["As", 1.41, -1.53, 1.38], ["As", -1.47, -1.48, -1.44], ["Ga", 2.79, -0.06, 2.77], ["Ga", -0.06, 2.79, 2.78], ["Ga", 2.8, 2.8, -0.07], ["Ga", 0.0, 2.8, -2.86], ["Ga", -2.87, -0.01, 2.8], ["Ga", 2.81, 0.0, -2.86], ["Ga", 0.0, -2.88, 2.8], ["Ga", -2.85, -0.03, -2.84], ["Ga", -0.02, -2.86, -2.85], ["Ga", -2.89, 2.82, -0.01], ["Ga", 2.83, -2.9, -0.02], ["Ga", -2.87, -2.87, -0.03]], "-2": [["As", 1.43, 1.41, -1.43], ["As", -1.45, 1.41, 1.46], ["As", -1.45, -1.47, -1.43], ["As", 1.43, -1.47, 1.45], ["Ga", 0.02, 2.79, -2.81], ["Ga", 2.82, 2.8, -0.03], ["Ga", 2.82, 0.0, -2.82], ["Ga", -2.85, 2.8, 0.06], ["Ga", -0.06, 2.8, 2.85], ["Ga", -2.85, -0.08, -2.82], ["Ga", 2.82, -0.08, 2.85], ["Ga", -2.84, 0.01, 2.84], ["Ga", -0.06, -2.87, -2.82], ["Ga", 2.82, -2.87, 0.06], ["Ga", 0.04, -2.86, 2.84], ["Ga", -2.84, -2.86, -0.04]]}}}, "notes": {"on all the methods": ["Charges from +2 to −2 were calculated, in a supercell of 64 atoms whose images lie 11.3 Å apart. There, at one mean-value k-point, away from Γ, VASP relaxed 57 defect structures with PBEsol, and then, with r²SCAN, the best at each charge that the defect held. A relaxation stops, often at its first step in the second functional, once it is predicted to gain under 4 meV more in the first or 8 meV in the second (16 after its first step), and that gain is counted. One that runs out of steps may have up to 50 meV left. The size correction (after Kumagai and Oba) uses a static permittivity of 13.1. Of the structures in PBEsol, 20 began from random distortions on the reported site, at charges of +2, +1, 0, −1 and −2. Where PBEsol left other forms near the best there, the lowest few were relaxed in r²SCAN too. That stage found no clearly lower state that is counted. Each of two sites of Ga had its own search through the charges. The numbers here are for the site Ga1, on which the defect costs least in r²SCAN, to within 0.1 eV, in mid-gap.", "The levels on the other site are only for information, and are from r²SCAN's energies in the first supercell, counted from HSE06's valence-band top. On Ga2 it costs 0.01 eV more in mid-gap, and has (0/−1) at 0.28 eV; (−1/−2) at 0.96 eV, though not all of that is settled.", "An electron that might trap itself beside it wasn't sought.", "Only the nearest neighbours are listed, so longer bonds may be left out.", "An element's sites are numbered in the order in which the structure lists them.", "Every value leaves out spin–orbit coupling, which in r²SCAN narrows the host's gap by 0.10 eV (10%). It is strong in the 5d shell of Au, so any level or spin that involves that shell is less sure.", "The host was relaxed with its symmetry kept. On a coarser k-mesh that both codes took, VASP's gap with the supercell's PAW files differs from our DFT code's in HSE06 by −0.015 eV (−1.0%), and in DD-RSH-CAM by −0.066 eV (−3.8%). The conduction-band bottom is set by our DFT code's gap, so depths below it from VASP's cells would change by as much against VASP's own.", "DD-RSH-CAM's share of exact exchange comes from the electronic permittivity in r²SCAN, and wasn't made self-consistent. Fitted to the screening in the random-phase approximation on r²SCAN's bands, its inverse range is 1.20 Å⁻¹.", "The search can still miss a lower structure. In 91 settled defects of a random sample, twelve further random starting structures at each charge that they held lowered the least energy at some Fermi level by over 0.1 eV in 11, in r²SCAN's first supercell. The median of those falls was 0.4 eV (17% of the gap), and the largest 1.9 eV. Counting unstable charges too, 27 of 424 states fell by over 0.1 eV. This record's values include no such further random structures.", "To scale any error here, 0.1 eV is 6.7% of this crystal's gap in HSE06. The tests and other runs of ours that the methods' notes cite mostly used earlier builds of the programs."], "on r²SCAN": ["Aligned by the mean electrostatic potential, HSE06's valence-band top lies 0.17 eV below r²SCAN's, and its conduction-band bottom 0.25 eV above r²SCAN's, whose gap is 1.06 eV with the supercell's settings. Unless it is said below, a deep level stays put while those edges move, so its depth changes by that edge's shift.", "With r²SCAN, VASP also relaxed the states that are stable or nearly so in a larger supercell, of 128 atoms whose images lie 16.0 Å apart, and corrected them likewise. That changed their energies by +0.28 eV at +2, +0.17 eV at +1, +0.17 eV at 0, +0.06 eV at −1 and +0.04 eV at −2. In that cell they and the perfect crystal were last relaxed with four k-points in place of one, which by itself changed their energies by up to 0.06 eV, except that a state with a trapped or a widely spread carrier kept one, and takes that change from a state without it. The results include those changes, while the structures and the relaxation that follows a capture are the first cell's. Any other charge takes the change of the nearest one that was repeated. Counting from the valence-band top, the first cell alone gave (0/−1) at 0.29 eV; (−1/−2) at 0.96 eV. Not all of that is settled. A still larger cell might move (0/−1) by up to as much again, either way.", "At a charge of 0 the hole has a wide orbital made of the band's own states, so that hole's energy is counted from the valence-band top, and moves with it from r²SCAN to HSE06. It isn't clear whether one of its orbitals shifts with a band edge from r²SCAN to HSE06, which leaves its acceptor level (between 0.18 and 0.53 eV above the valence-band top) unsettled.", "At a charge of 0, with two unpaired electrons and 57% of the atoms' spin on one Au and three As, it has 4 As at 2.48 to 2.52 Å, where Ga had 4 As at 2.46 Å. At a charge of −1, with one unpaired electron and 46% of the atoms' spin on one As and one Au, it has 4 As at 2.49 to 2.54 Å, where Ga had 4 As at 2.46 Å. At a charge of −2, it has 4 As at 2.47 to 2.51 Å, where Ga had 4 As at 2.46 Å.", "These energies put the crystal 2 meV per atom above its competing phases of other formulas, which is within the functional's error, so it is taken as level with them, which narrows the chemical potentials' range or fixes them.", "At a charge of −2 the defect can capture a hole from the valence-band top, which frees 0.95 eV. The atoms then move, by 1.8 amu^½ Å in mass-weighted distance, and give 0.10 eV to phonons, so the emission peaks at 0.85 eV. Of that relaxation, 0.03 eV is the correction for the cell's size, mostly for the ions' polarisation beyond it. The motion and its forces are only those within the cell. They relax too little within the cell for the phonons' energy to be told from noise, but by a classical estimate the band is 0.17 eV wide at half its height at 300 K. As it came, that energy is 23 meV, for a Huang–Rhys factor of 4.2, which is only for information. The two states' parabolas cross 1.9 eV up, which is the classical barrier to capture without light. Any error in HSE06's gap passes into these energies. This isn't the light of a transition within Au's own d or f shells, which wasn't calculated. With so little relaxation the barrier can't be told from noise either. In our tests of an earlier version of this method in GaN, emission peaks were 0.15 to 0.9 eV too low, or 4 to 26% of its gap.", "Where Au has a partly filled d or f shell, its levels are less sure, since r²SCAN misplaces such a shell.", "These further numbers aren't settled. A state at a charge of +1 isn't counted, since a carrier is too loosely held for this method to be trusted on its energy. If it is counted, then by r²SCAN's own states, at +2, +1, 0, −1 and −2, (+1/0) lies 0.04 eV above the valence-band top. A carrier in a wide orbital is counted from its band edge there, and moves with it from r²SCAN to HSE06. The energy of so spread a hole depends on the cell. At its one k-point, the perfect crystal's highest filled level lies 0.19 eV below the valence-band top.", "These numbers aren't settled, and are only for information. With the Fermi level at the valence-band top, the formation energy came out at 1.86 eV at a charge of 0. Counted from the valence-band top, the runs put the level (0/−1) at 0.18 eV.", "With the Fermi level at the valence-band top, the formation energy is 2.06 eV at a charge of +2. By these runs that charge is never stable, and in a larger cell the defect may not keep it.", "The chemical potentials rest on energies at 0 K in r²SCAN, by our DFT code, of the elements, the host and any competing phases, each relaxed within its symmetry and searched for lower magnetic states in small cells. Those phases were picked from lists of known and predicted crystals by earlier calculations and learned potentials' estimates, so one may have been missed. Unmeasured cells that seem to be only the host with a little of the guest weren't counted.", "The potentials depend on a compound of which our lists have no measured structure. If it isn't really so stable, the defect would usually cost less."], "on HSE06": ["Our DFT code then relaxed the perfect cell and five of the defect's structures in HSE06, on the same lattice. The perfect cell's atoms hardly moved. The valence-band top and the gap of 1.48 eV are HSE06's by our DFT code for the crystal's own cell, whose atoms were relaxed likewise, but on a k-mesh and with its symmetry kept. That hardly changed the gap.", "A carrier is widely spread in the hybrid. In so small a cell such a hole's exchange with itself and the size correction tend to make its level too deep, and it may really be shallow. The levels beside a charge of +1 aren't settled.", "At each structure's end our DFT code searched for a lower electronic state, with the net spin free. The atoms were held in that search, so it can miss a state that is lower only once they have moved. For the states that count it found none more than 0.03 eV lower.", "With r²SCAN, VASP also relaxed the states that are stable or nearly so in a larger supercell, of 128 atoms whose images lie 16.0 Å apart, and corrected them likewise. That changed their energies by +0.28 eV at +2, +0.17 eV at +1, +0.17 eV at 0, +0.06 eV at −1 and +0.04 eV at −2. In that cell they and the perfect crystal were last relaxed with four k-points in place of one, which by itself changed their energies by up to 0.06 eV, except that a state with a trapped or a widely spread carrier kept one, and takes that change from a state without it. HSE06 wasn't run in that cell, and its energies at those charges are given the same changes. A still larger cell might move a level by up to as much again, either way. Any other charge takes the change of the nearest one that was repeated.", "As the Fermi level rises through the gap, the defect's charge seems to go from +1 to 0, then −1, then −2. (+1/0) isn't settled, and came out 0.10 eV above the valence-band top and 1.38 eV below the conduction-band bottom. (0/−1) lies 0.46 eV above the valence-band top and 1.03 eV below the conduction-band bottom. (−1/−2) lies 0.89 eV above the valence-band top and 0.59 eV below the conduction-band bottom.", "Counting from the valence-band top, the study from r²SCAN's energies, in the same gap, has (0/−1) at 0.18 eV; (−1/−2) at 0.95 eV. Not all of that study's levels are settled.", "At a charge of 0, with two unpaired electrons and 57% of the atoms' spin on one Au and three As, it has 4 As at 2.48 to 2.52 Å, where Ga had 4 As at 2.46 Å. At a charge of +1, with one unpaired electron and 54% of the atoms' spin on two As and one Au, it has 4 As at 2.47 to 2.52 Å, where Ga had 4 As at 2.46 Å. At a charge of −1, with one unpaired electron and 44% of the atoms' spin on one As and one Au, it has 4 As at 2.48 to 2.53 Å, where Ga had 4 As at 2.46 Å. At a charge of −2, it has 4 As at 2.47 to 2.51 Å, where Ga had 4 As at 2.46 Å.", "The defect's own relaxation in HSE06 gained 0.01 eV at +2, 0.01 eV at +1, 0.00 eV at 0, 0.00 eV at −1 and 0.00 eV at −2. At a charge of +1 a carrier has a wide orbital, which in so small a cell gains up to 0.09 eV too much by exchange with itself, so it may be bound that much less.", "At a charge of −2 the defect can capture a hole from the valence-band top, which frees 0.89 eV. The atoms then move, by 1.8 amu^½ Å in mass-weighted distance, and give 0.11 eV to phonons, so the emission peaks at 0.78 eV. Of that relaxation, 0.03 eV is the correction for the cell's size, mostly for the ions' polarisation beyond it. The motion and its forces are only those within the cell. By the forces that set off that motion, the phonons' mean energy is 23 meV, and so the Huang–Rhys factor is 4.8. That makes the band 0.12 eV wide at half its height in the cold, and 0.19 eV at 300 K. The two states' parabolas cross 1.4 eV up, which is the classical barrier to capture without light. Any error in HSE06's gap passes into these energies. Stiff modes rule the phonons' mean energy, so the Huang–Rhys factor is a lower bound. This isn't the light of a transition within Au's own d or f shells, which wasn't calculated. This hybrid's light, as it's calculated here, wasn't checked against measurement.", "Where Au has a partly filled d or f shell, its levels are less sure, since its starting structures and spins come from semilocal functionals, and a hybrid too can misplace such a shell."], "on DD-RSH-CAM": ["Our DFT code then relaxed the perfect cell and five of the defect's structures in DD-RSH-CAM, on the same lattice. The perfect cell's atoms moved by up to 0.01 Å, which gained 0.00 eV, and the defect's structures were given the same moves beforehand. The valence-band top and the gap of 1.71 eV are DD-RSH-CAM's by our DFT code for the crystal's own cell, whose atoms were relaxed likewise, but on a k-mesh and with its symmetry kept. That hardly changed the gap. DD-RSH-CAM's share of exact exchange falls from 100% at short range to 9% at long range, which is the inverse of the crystal's electronic permittivity, and is half way between at 0.4 Å.", "A carrier is widely spread in the hybrid. In so small a cell such a hole's exchange with itself and the size correction tend to make its level too deep, and it may really be shallow. The levels beside a charge of +1 aren't settled.", "At each structure's end our DFT code searched for a lower electronic state, with the net spin free. The atoms were held in that search, so it can miss a state that is lower only once they have moved. For the states that count it found none more than 0.03 eV lower.", "With r²SCAN, VASP also relaxed the states that are stable or nearly so in a larger supercell, of 128 atoms whose images lie 16.0 Å apart, and corrected them likewise. That changed their energies by +0.28 eV at +2, +0.17 eV at +1, +0.17 eV at 0, +0.06 eV at −1 and +0.04 eV at −2. In that cell they and the perfect crystal were last relaxed with four k-points in place of one, which by itself changed their energies by up to 0.06 eV, except that a state with a trapped or a widely spread carrier kept one, and takes that change from a state without it. DD-RSH-CAM wasn't run in that cell, and its energies at those charges are given the same changes. A still larger cell might move a level by up to as much again, either way. Any other charge takes the change of the nearest one that was repeated.", "As the Fermi level rises through the gap, the defect's charge seems to go from +1 to 0, then −1, then −2. (+1/0) isn't settled, and came out 0.16 eV above the valence-band top and 1.55 eV below the conduction-band bottom. (0/−1) lies 0.51 eV above the valence-band top and 1.20 eV below the conduction-band bottom. (−1/−2) lies 0.93 eV above the valence-band top and 0.78 eV below the conduction-band bottom.", "Counting from the valence-band top, the study from r²SCAN's energies, in HSE06's gap of 1.5 eV, has (0/−1) at 0.18 eV; (−1/−2) at 0.95 eV. That puts (0/−1) 1.31 eV and (−1/−2) 0.54 eV below HSE06's conduction-band bottom. Not all of that study's levels are settled.", "At a charge of 0, with two unpaired electrons and 56% of the atoms' spin on one Au and three As, it has 4 As at 2.47 to 2.52 Å, where Ga had 4 As at 2.46 Å. At a charge of +1, with one unpaired electron and 54% of the atoms' spin on two As and one Au, it has 4 As at 2.47 to 2.52 Å, where Ga had 4 As at 2.46 Å. At a charge of −1, with one unpaired electron and 43% of the atoms' spin on one As and one Au, it has 4 As at 2.48 to 2.53 Å, where Ga had 4 As at 2.46 Å. At a charge of −2, it has 4 As at 2.46 to 2.50 Å, where Ga had 4 As at 2.46 Å.", "The defect's own relaxation in DD-RSH-CAM gained 0.01 eV at +2, 0.01 eV at +1, 0.00 eV at 0, 0.00 eV at −1 and 0.00 eV at −2. At a charge of +1 a carrier has a wide orbital, which in so small a cell gains up to 0.15 eV too much by exchange with itself, so it may be bound that much less.", "At a charge of −2 the defect can capture a hole from the valence-band top, which frees 0.93 eV. The atoms then move, by 1.9 amu^½ Å in mass-weighted distance, and give 0.12 eV to phonons, so the emission peaks at 0.81 eV. Of that relaxation, 0.03 eV is the correction for the cell's size, mostly for the ions' polarisation beyond it. The motion and its forces are only those within the cell. By the forces that set off that motion, the phonons' mean energy is 24 meV, and so the Huang–Rhys factor is 5.1. That makes the band 0.13 eV wide at half its height in the cold, and 0.19 eV at 300 K. The two states' parabolas cross 1.3 eV up, which is the classical barrier to capture without light. Any error in DD-RSH-CAM's gap passes into these energies. Stiff modes rule the phonons' mean energy, so the Huang–Rhys factor is a lower bound. This isn't the light of a transition within Au's own d or f shells, which wasn't calculated. This hybrid's light, as it's calculated here, wasn't checked against measurement.", "Where Au has a partly filled d or f shell, its levels are less sure, since its starting structures and spins come from semilocal functionals, and a hybrid too can misplace such a shell."]}, "run_times": ["HSE06 single point, with a search for lower states, in our DFT code, 2 runs (64 atoms): 681 to 964 s each on 8 vCPUs (Intel Xeon).", "HSE06 relaxation, with a search for lower states, in our DFT code, 7 runs (64 atoms): 155 to 2,825 s each on 8 vCPUs (AMD EPYC, Intel Xeon).", "HSE06 band edges of the host in our DFT code, 2 runs (16 atoms): 21 to 26 s each on 16 vCPUs (AMD EPYC).", "HSE06 relaxation of the host's own cell in our DFT code (16 atoms): 37 s on 16 vCPUs (Intel Xeon).", "DD-RSH-CAM single point, with a search for lower states, in our DFT code, 2 runs (64 atoms): 971 to 979 s each on 8 vCPUs (AMD EPYC, Intel Xeon).", "DD-RSH-CAM relaxation, with a search for lower states, in our DFT code, 6 runs (64 atoms): 417 to 3,068 s each on 8 vCPUs (AMD EPYC, Intel Xeon).", "DD-RSH-CAM band edges of the host in our DFT code, 2 runs (16 atoms): 25 to 32 s each on 16 vCPUs (AMD EPYC).", "DD-RSH-CAM relaxation of the host's own cell in our DFT code (16 atoms): 61 s on 8 vCPUs (AMD EPYC).", "HSE06 single point of a reference in our DFT code, 2 runs (1 to 4 atoms): 9 to 31 s each on 8 vCPUs (AMD EPYC).", "r²SCAN single point, with a search for lower states, in our DFT code, 4 runs (64 atoms): 77 to 186 s each on 8 vCPUs (AMD EPYC, Intel Xeon).", "r²SCAN single point of a reference in our DFT code, 2 runs (1 to 4 atoms): 3 s each on 8 vCPUs (AMD EPYC).", "G₀W₀ of the host in our DFT code (16 atoms): 22 s on 16 vCPUs (AMD EPYC).", "G₀W₀ of a doped supercell in our DFT code (64 atoms): 118 s on 16 vCPUs (AMD EPYC)."]}